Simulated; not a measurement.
{"formula": "Ca2Ir2Sn", "space_group": "Immm", "property": "relaxed structure and formation energy", "method": {"name": "r²SCAN", "program": "our DFT code", "known_error": "On alloys and other crystals with few anions or none in our tests, it missed measured formation enthalpies by 0.05 eV per atom and volumes by 1.5% on average. Its competing phases and elements may have used any of our builds. Put on one zero, their energies agreed within 0.13 meV per atom in nine of ten, but about one magnetic run in fifty ended in another state."}, "notes": ["A learned potential took the relaxation's first steps, and DFT finished it. No distortion of lower symmetry was looked for, except any that an order of spins or orbitals brings, so the crystal may be unstable against one.", "The values with spin–orbit coupling rest on a further run, with no atom moved. All the others leave it out. In our tests on six compounds, our DFT code and VASP differed by 0.01 eV per atom on average in the coupling's effect on the formation energy.", "The hull is built from a list of measured and predicted phases of these elements, in the same method. Most of those were relaxed by a learned potential and then loosely by DFT, which in a few left the potential's cell as it was.", "In our tests the cohesive energies of 22 transition metals missed by 0.4 eV per atom on average, and a compound carries its elements' errors in proportion.", "The states at the Fermi level are averaged over about 0.1 eV.", "The formation energy is relative to fcc Ca, fcc Ir and grey Sn.", "r²SCAN puts grey tin, the reference for Sn, about 0.1 eV per atom too far below white tin, the metal (against the real difference in Mehl et al., arXiv:2010.07168). So a metal's formation energy can be about 0.1 eV too high for each Sn atom, as our fit to measured intermetallics also finds, with a wide scatter. That changes its energy above the hull only where elemental Sn is a competing phase."], "values": {"formation_energy_eV_per_atom": -0.601, "energy_above_hull_meV_per_atom": 51, "cohesive_energy_eV_per_atom": 4.94, "band_gap_eV": 0.0, "states_at_fermi_level_per_eV_per_atom": 0.43, "unenhanced_sommerfeld_coefficient_mJ_per_K2_per_mol_of_atoms": 1.01, "density_g_per_cm3": 8.74, "volume_Å3_per_atom": 22.17, "magnetic_order": "none", "formation_energy_with_spin_orbit_eV_per_atom": -0.589, "band_gap_with_spin_orbit_eV": 0.0, "states_at_fermi_level_with_spin_orbit_per_eV_per_atom": 0.41, "dimensions_of_bonding": 3, "is_polar": false, "nearest_neighbours_Å": {"Ir–Ir": 2.48, "Ir–Sn": 2.69, "Ca–Ir": 3.07}, "neighbours": {"Ca": "6 Ir (4 at 3.07 and 2 at 3.15 Å), 4 Sn (2 at 3.40 and 2 at 3.45 Å) and 5 Ca (4 at 3.68 and 1 at 3.71 Å)", "Ir": "1 Ir at 2.48 Å, 2 Sn at 2.69 Å and 6 Ca (4 at 3.07 and 2 at 3.15 Å)", "Sn": "4 Ir at 2.69 Å and 8 Ca (4 at 3.40 and 4 at 3.45 Å)"}, "lowest_mixture_of_other_formulas": [{"formula": "Ca3Ir2Sn2", "space_group": "Pbcm", "share_of_atoms": 0.7, "formation_energy_eV_per_atom": -0.69, "structure_is_from": "Alexandria"}, {"formula": "CaIr2", "space_group": "P6_3/mmc", "share_of_atoms": 0.3, "formation_energy_eV_per_atom": -0.545, "structure_is_by_analogy": true}], "energy_above_that_mixture_meV_per_atom": 46}, "structure": {"cell": {"a": 4.206, "b": 5.828, "c": 9.043}, "sites": [["Ca", "4i", 0, 0, 0.295], ["Ir", "4g", 0, 0.2872, 0], ["Sn", "2b", 0, 0.5, 0.5]], "relaxed_in": "r²SCAN", "before_relaxation": {"source": "a calculated one from the Alexandria database", "space_group": "Immm", "cell": {"a": 4.234, "b": 5.872, "c": 9.082}, "sites": [["Ca", "4i", 0, 0, 0.2951], ["Ir", "4g", 0, 0.2864, 0], ["Sn", "2b", 0, 0.5, 0.5]]}}, "notes_on_the_results": {"notes": ["The crystal lies 51 meV per atom above another structure of this formula, one built by analogy with a form of Ca₂Ir₂Si, in space group C2/c. That structure has a formation energy of −0.651 eV per atom and 22.4 Å³ per atom, and is listed with 10 atoms in its primitive cell. On its own mesh of k-points, that structure's gap is zero in r²SCAN.", "No lower state came from starting with parallel or opposed spins."]}, "run_times": {"relaxation_and_ground_state": ["The learned potential PET-MAD, first guess at the structure, which DFT may not use (5 atoms): 14 s on 4 vCPUs (AMD EPYC).", "Our DFT code, r²SCAN single point, 10 runs: from 6 s (5 atoms, 288 k-points, light settings) to 24 s (10 atoms, 144 k-points, spin-polarised, light settings) on 4 vCPUs (Intel Xeon), summing to 2.3 min.", "Our DFT code, r²SCAN single point, 2 runs (10 atoms, 144 k-points, spin-polarised, light settings): 7 to 9 s each on 16 vCPUs.", "Our DFT code, r²SCAN relaxation (5 atoms, 320 k-points, 5 steps): 14 s on 4 vCPUs (Intel Xeon).", "Our DFT code, r²SCAN single point with band energies (5 atoms, 576 k-points, bands at 322 k-points): 31 s on 4 vCPUs (Intel Xeon).", "Our DFT code, r²SCAN single point with density of states (5 atoms, 256 k-points, 2,048-point k-mesh for the density of states): 16 s on 4 vCPUs (Intel Xeon).", "Our DFT code, r²SCAN+SOC single point with density of states (5 atoms, 256 k-points, 2,048-point k-mesh for the density of states): 26 s on 16 vCPUs (Intel Xeon).", "Together these used 25 vCPU-minutes."]}}